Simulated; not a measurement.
{"formula": "ThV4O12", "space_group": "I4_1/acd", "property": "orbital make-up of the electronic states", "method": {"name": "r²SCAN, with Löwdin's projections of the states", "program": "our DFT code", "known_error": "In our tests on 61 crystals, our DFT code and VASP agreed within 0.05 eV on a centre and 1 point on a share nine times in ten, but another choice of orbitals often changes a share by 10 to 60% of itself, and typically moves a centre by 0.1 eV, or by 0.3 for an early metal's d and 0.7 for a metal's p."}, "notes": ["Our DFT code projects the states on free atoms' orbitals, made orthogonal by Löwdin's method, and our own script averages over energy, so counts and shares are approximate.", "A shell's centre is the mean energy of the middle 80% of its filled states, over all its element's atoms, and its marks are the means around their 10% and 90% points. Its count includes its share of the bonds, so a formally empty shell has one too.", "What a shell has below the lowest energy that is counted, as in the 2s bands of N, O and F, is left out, so its count can be short.", "Energies are from the valence-band top, and states are counted down to −12 eV. A shell may have gaps between its marks, so its centre is a mean and needn't be a level. Weight in a distant band can pull a mark far out, and the centre too.", "The shares of the highest filled and the lowest empty state are means over any states that are degenerate with them. Those within 0.3 eV can differ, since a flatter band nearby can outweigh that state.", "In reality the 5f states of Th are much changed by spin–orbit coupling and by correlation, which are left out, so their figures are only a rough guide.", "The rest of the states lies in shells that aren't named, such as most elements' outer s, or in no orbital, as between the atoms. Most metals' empty p shells aren't projected on, so their neighbours' counts and shares take in part of that weight.", "The d shell of Th is wide enough to take in part of the neighbours' states, so its weight in the filled states can be too high.", "The f shell of Th is empty in the free atom, so its count is mixed in from other states, and its weight in the filled states depends much on the projection.", "These states are calculated without spin–orbit coupling, which would split Th 5f and Th 6d.", "The remaining notes are on the crystal's structure and ground state.", "In our tests on thirteen oxides of pentavalent V, the gap in r²SCAN was from 13% narrower than the measured one to 30% wider, and more often wider."], "values": {"filled_shells": {"Th 6d": {"electrons_per_atom": 1.2, "centre_eV": -2.97, "lower_mark_eV": -3.6, "upper_mark_eV": -1.2}, "Th 5f": {"electrons_per_atom": 0.5, "centre_eV": -1.85, "lower_mark_eV": -3.2, "upper_mark_eV": -0.5}, "V 3d": {"electrons_per_atom": 2.9, "centre_eV": -3.02, "lower_mark_eV": -4.1, "upper_mark_eV": -1.5}, "O 2p": {"electrons_per_atom": 4.7, "centre_eV": -1.94, "lower_mark_eV": -3.8, "upper_mark_eV": -0.3}}, "shares_within_0.3_eV_of_the_valence_band_top_percent": {"O 2p": 96, "V 3d": 2, "Th 5f": 1, "the rest": 1}, "shares_within_0.3_eV_of_the_conduction_band_bottom_percent": {"V 3d": 75, "O 2p": 18, "Th 6d": 2, "Th 5f": 2, "the rest": 3}, "shares_of_the_highest_filled_state_percent": {"O 2p": 97, "V 3d": 1, "the rest": 1}, "shares_of_the_lowest_empty_state_percent": {"V 3d": 78, "O 2p": 15, "Th 6d": 2, "Th 5f": 2, "the rest": 4}}, "structure": {"origin_choice": 2, "cell": {"a": 8.612, "c": 29.056}, "sites": [["Th", "8b", 0, 0.25, 0.125], ["V", "32g", 0.1413, 0.108, 0.45], ["O", "16d", 0, 0.25, 0.2865], ["O", "16e", 0.3153, 0, 0.25], ["O", "32g", 0.0596, 0.0543, 0.0692], ["O", "32g", 0.0708, 0.0062, 0.6601]], "relaxed_in": "r²SCAN", "starting_structure": "a calculated one from the Materials Project"}, "ground_state": {"method": "r²SCAN", "program": "our DFT code", "energy_above_hull_meV_per_atom": 0, "magnetic_order": "none"}, "notes_on_the_results": {"notes": ["The remaining notes are on the crystal's structure and ground state.", "The crystal's relaxation began in space group I4_1/a with 68 atoms in the primitive cell, and ended within 0.03 Å of the higher symmetry of space group I4_1/acd."]}, "run_times": {"this_property": ["Our DFT code, r²SCAN single point with density of states (68 atoms, 3×3×3 k-mesh, 7×7×7 k-mesh for the density of states): 4.2 min on 16 vCPUs (Intel Xeon)."]}}